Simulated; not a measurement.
{"formula": "MgSe", "space_group": "Fm-3m", "property": "Seebeck coefficient against doping and temperature", "of": {"carriers": "holes"}, "method": {"name": "Boltzmann equation at a constant relaxation time, on r²SCAN's bands with spin–orbit coupling", "program": "The DFT code and BoltzTraP2 26.3.1"}, "notes": ["BoltzTraP2 interpolated the bands from 171 k-points that symmetry leaves distinct, and misses further points near the edges by about 1 meV.", "Each mass is that of one parabolic band with as many holes and the same conductivity or Seebeck coefficient.", "While one sign of carrier conducts, the coefficient depends on how the relaxation time changes with energy, and not on its length. The second set of values has scattering in proportion to the density of states, which in doped crystals missed measurements by more, nearly always falling short, and sometimes had the wrong sign.", "Doping only moves the Fermi level in the static crystal's bands, which is crude at 10²¹ per cm³. Phonon drag and polarons are left out, and whether the crystal can be so doped or so heated isn't calculated.", "The remaining notes are on the crystal's structure and ground state.", "A real form can lie above another if it is made at high pressure or temperature. DFT can also misrank two forms, as r²SCAN puts rutile above anatase, and hcp Co above bcc.", "The gap in r²SCAN is typically 20 to 30% too narrow, by our tests."], "caution": "Some of these results are doubtful; see the notes after them.", "structure": {"cell": {"a": 5.473}, "sites": [["Mg", "4a", 0, 0, 0], ["Se", "4b", 0.5, 0.5, 0.5]], "relaxed_in": "r²SCAN", "starting_structure": "a measured one from the Crystallography Open Database"}, "values": {"net_doping_per_cm3": [1e+18, 1e+19, 1e+20, 1e+21], "seebeck_coefficient_microvolt_per_K": {"300 K": [559, 362, 181, 66], "600 K": [669, 472, 280, 124], "900 K": [738, 540, 345, 172]}, "seebeck_coefficient_with_scattering_by_density_of_states_microvolt_per_K": {"300 K": [493, 297, 123, 33], "600 K": [595, 398, 209, 70], "900 K": [659, 461, 267, 106]}, "conductivity_over_relaxation_time_1e18_per_ohm_m_s": {"300 K": [0.029, 0.29, 2.8, 25], "600 K": [0.027, 0.27, 2.7, 25], "900 K": [0.026, 0.26, 2.5, 24]}, "fermi_level_below_the_valence_band_top_eV": {"300 K": [-0.1, -0.04, 0.03, 0.18], "600 K": [-0.26, -0.14, -0.02, 0.17], "900 K": [-0.45, -0.27, -0.09, 0.14]}, "conductivity_mass_in_electron_masses": {"300 K": [0.98, 0.98, 1.0, 1.1], "600 K": [1.0, 1.1, 1.1, 1.1], "900 K": [1.1, 1.1, 1.1, 1.1]}, "seebeck_mass_in_electron_masses": {"300 K": [1.7, 1.7, 1.8, 2.2], "600 K": [2.0, 2.0, 2.0, 2.3], "900 K": [2.2, 2.2, 2.3, 2.5]}, "highest_power_factor_over_relaxation_time_1e10_W_per_m_K2_s": {"300 K": 11, "600 K": 38, "900 K": 72}, "doping_at_that_power_factor_per_cm3": {"300 K": 7e+20, "600 K": 1e+21, "900 K": 1e+21}, "seebeck_coefficient_at_that_power_factor_microvolt_per_K": {"300 K": 79, "600 K": 124, "900 K": 172}, "with_a_coefficient_of_at_least_100_microvolt_per_K": {"highest_power_factor_over_relaxation_time_1e10_W_per_m_K2_s": {"300 K": 11}, "doping_at_that_power_factor_per_cm3": {"300 K": 4e+20}, "seebeck_coefficient_at_that_power_factor_microvolt_per_K": {"300 K": 102}}, "gap_of_these_bands_eV": 2.34}, "ground_state": {"method": "r²SCAN", "program": "dft", "energy_above_hull_meV_per_atom": 11, "magnetic_order": "none"}, "notes_on_the_results": {"notes": ["The bands have a gap of 2.34 eV, against a gap of 2.47 eV without spin–orbit coupling.", "Within 0.3 eV of their top, the valence bands have maxima at Γ (one valley, shared by 2 bands).", "The highest power factor is sought among the dopings of 10¹⁷ to 10²¹ per cm³ that give the coefficient the carriers' own sign, and leave the Fermi level within 0.5 eV of the gap. At 600 and 900 K it is still rising at one of those limits. At 300 K its coefficient is under 100 μV/K in size, so the carriers' own conduction of heat would leave a poor thermoelectric.", "The remaining notes are on the crystal's structure and ground state.", "The crystal lies 11 meV per atom above another structure of this formula, one from the Materials Project in space group P6_3mc."], "on_the_method": {"known_error": "In our only tests with gaps over 1 eV in r²SCAN, on three oxides and TiCoSb, whose gaps reach 2.2 eV, it fell short of all 14 measured coefficients, typically by a third."}}, "run_times": {"this_property": ["r²SCAN+SOC single point with band energies, 3 runs (2 atoms, 6×6×6 k-mesh): from 5 s (bands at 45 k-points) to 7 s (bands at 102 k-points) on 4 vCPUs (AMD EPYC), summing to 18 s.", "BoltzTraP2, band interpolation and Boltzmann transport (2 atoms, 4 bands, 171 irreducible k-points): 8 s on 4 vCPUs (AMD EPYC).", "BoltzTraP2, band interpolation and search for valleys (2 atoms, 4 bands, 171 irreducible k-points): 4 s on 4 vCPUs (AMD EPYC).", "Together these used 2.0 vCPU-minutes."]}}